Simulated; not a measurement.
{"formula": "K2Ru3O8", "space_group": "C2/m", "property": "electric field gradients and quadrupole couplings", "method": {"name": "r²SCAN", "program": "dft", "known_error": "In our tests on 74 crystals, none a known magnet or with a U, 83 quadrupole couplings lay typically 10% from the measured ones, but small ones can be far off, and in four salts with nearly degenerate d orbitals Fe's Mössbauer splittings were mostly 1.6 to 3 times too large."}, "notes": ["The gradients are for atoms at rest. Vzz is the tensor's principal value of largest size. A coupling is the size of eQVzz/h, for the isotope's tabulated quadrupole moment Q (Stone, IAEA, INDC(NDS)-0833, 2021). A site's number counts its element's sites in the structure's order.", "The gradients are those of the magnetic state, whose order, uneven filling of the orbitals or slight distortion can give a site a gradient or an asymmetry that the structure's symmetry forbids. Where it makes a site's atoms differ, the largest is given. An NQR line leaves out the hyperfine field of that order, which would split it.", "The remaining notes are on the crystal's structure and ground state.", "r²SCAN can choose the wrong magnetic order, or give one to a crystal that really has none."], "caution": "Some of these results are doubtful; see the notes after them.", "values": {"sites": {"K": {"Vzz_1e21_V_per_m2": -3.01, "asymmetry": 0.23, "Vzz_axis": "at 48° to its shortest bond (to O)", "isotope": "39K", "quadrupole_coupling_size_MHz": 4.39, "highest_NQR_line_MHz": 2.22}, "Ru1": {"Vzz_1e21_V_per_m2": 11.0, "asymmetry": 0.55, "isotope": "101Ru", "quadrupole_coupling_size_MHz": 122, "highest_NQR_line_MHz": 34.9}, "Ru2": {"Vzz_1e21_V_per_m2": 5.19, "asymmetry": 0.32, "isotope": "101Ru", "quadrupole_coupling_size_MHz": 57.7, "highest_NQR_line_MHz": 17.0}, "O1": {"Vzz_1e21_V_per_m2": -2.94, "asymmetry": 0.35, "isotope": "17O", "quadrupole_coupling_size_MHz": 1.82, "highest_NQR_line_MHz": 0.534}, "O2": {"Vzz_1e21_V_per_m2": 5.61, "asymmetry": 0.97, "isotope": "17O", "quadrupole_coupling_size_MHz": 3.47, "highest_NQR_line_MHz": 0.922}, "O3": {"Vzz_1e21_V_per_m2": 5.34, "asymmetry": 0.9, "isotope": "17O", "quadrupole_coupling_size_MHz": 3.31, "highest_NQR_line_MHz": 0.889}}}, "structure": {"cell": {"a": 12.583, "b": 6.249, "c": 5.175, "beta": 108.93}, "sites": [["K", "4i", 0.2726, 0, 0.8302], ["Ru", "2a", 0, 0, 0], ["Ru", "4h", 0, 0.2641, 0.5], ["O", "4i", 0.0804, 0, 0.3966], ["O", "4i", 0.4047, 0, 0.5203], ["O", "8j", 0.0837, 0.2167, 0.8799]], "relaxed_in": "r²SCAN", "starting_structure": "a calculated one from the Alexandria database"}, "ground_state": {"method": "r²SCAN", "program": "dft", "energy_above_hull_meV_per_atom": 52, "magnetic_order": "antiferromagnetic"}, "notes_on_the_results": {"notes": ["Where the asymmetry is near 1, Vzz's sign and axis say little.", "The remaining notes are on the crystal's structure and ground state.", "Without a U, the gap in r²SCAN of a compound with moments on an open d shell can be several times too narrow.", "The ground state leaves out spin–orbit coupling, which is strong on Ru, and can change or remove the moments, and with them the order and any gap."]}, "run_times": {"this_property": ["r²SCAN single point with electric field gradients (26 atoms, 105 k-points, spin-polarised): 43 s on 16 vCPUs (Intel Xeon)."]}}